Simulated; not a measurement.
{"formula": "Zr2Zn3", "space_group": "Cmcm", "property": "magnetic ground state among collinear orders", "method": {"name": "r²SCAN", "program": "dft", "known_error": "On metals with no moment on V to Ni or in an f shell in our tests, it told rightly whether a magnet has a net moment or is an antiferromagnet in 4 of 7, gave moments to 7 of 18 that have no magnetic order, and made weak magnets' moments several times too large. Its competing phases and elements may have used any of our builds. Put on one zero, their energies agreed within 0.13 meV per atom in nine of ten, but about one magnetic run in fifty ended in another state."}, "notes": ["The moments are spins alone, and a site's is that within a sphere whose radius is about 0.4 of its atom's shortest bond.", "A label such as Zr2 counts that element's sites, in the structure's order."], "caution": "Some of these results are doubtful; see the notes after them.", "values": {"magnetic_order": "antiferromagnetic", "kind_of_order_is_decided_in_this_method": false, "net_moment_μB_per_formula_unit": 0.0, "site_moments_μB": {"Zr2": [0.26, -0.26]}, "list_of_orders": [{"order": "parallel spins", "energy_meV_per_magnetic_atom": 0}, {"order": "the ground state's order (spins opposed in none of the Zr2–Zr2 pairs at 3.25 Å and all at 11.21 Å)", "energy_meV_per_magnetic_atom": 0.2}, {"order": "spins opposed in 1/3 of the Zr2–Zr2 pairs at 3.25 Å and 1/4 at 11.21 Å (0.2 μB on Zr)", "energy_meV_per_magnetic_atom": 13.6}, {"order": "spins opposed in 2/3 of the Zr2–Zr2 pairs at 3.25 Å and half at 11.21 Å (0.2 μB on Zr)", "energy_meV_per_magnetic_atom": 14.6}]}, "structure": {"cell": {"a": 3.258, "b": 25.723, "c": 4.236}, "sites": [["Zr", "4c", 0, 0.073, 0.25], ["Zr", "4c", 0, 0.7861, 0.25], ["Zn", "4c", 0, 0.3808, 0.25], ["Zn", "4c", 0, 0.4764, 0.25], ["Zn", "4c", 0, 0.6718, 0.25]], "relaxed_in": "r²SCAN", "starting_structure": "a calculated one from the Alexandria database"}, "ground_state": {"method": "r²SCAN", "program": "dft", "energy_above_hull_meV_per_atom": 44}, "notes_on_the_results": {"notes": ["By their coarse meshes of k-points, the list's energies can be several meV off.", "Another structure of this formula, one from Alexandria in space group P4/mbm, lies 15 meV per atom below the crystal.", "The magnetic order is undecided, since the lowest states are too close to rank with confidence. One of them has a net moment of 0.6 μB per formula unit, and the values are for another. Spins are parallel out to 10.87 Å, and opposed in all of the Zr2–Zr2 pairs at 11.21 Å and in all at 11.67 Å. The spins form (010) layers 1.9 to 11.0 Å apart, two up and two down. DFT often gives a metal weak moments that the real one lacks, so this one's may not be real.", "This is the lowest state found from ten collinear starts. The list's distances and energies, per magnetic atom, are from rougher runs with fewer k-points, on the structure relaxed from parallel spins. With the full k-points, and relaxed only where that promised a gain, this state lies 0.5 meV per magnetic atom below parallel spins. Relaxing this order promised next to no gain, so its structure is the one to which the parallel start relaxed. The list leaves out the state without moments, which lies at +20. The atoms that count as magnetic here are half of the Zr."]}}